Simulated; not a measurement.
{"formula": "Ta3N5", "space_group": "Cmcm", "property": "point defect", "of": {"defect": "Zr on Ta's site", "site": ["Ta", "4c", 0, 0.1968, 0.25]}, "method": {"name": "DD-RSH-CAM supercell at one k-point, with the atoms relaxed from where r²SCAN left them after a search in PBEsol, and corrected for its size, with r²SCAN's changes of energy in a larger supercell of 160 atoms", "program": "VASP 6.6.1, with our DFT code for the band gap and the permittivities, and pydefect 0.10.1 for the correction", "known_error": "Four deep acceptors' levels were 0.4 to 1.2 eV deeper than measured; those tests had no larger supercell and no relaxation in the hybrid. This method failed a later check on impurities of many sorts, though it would have passed without the cases in Ge. It missed 6 of 24 measured levels, and we allowed at most a fifth. With each missed one put at a band edge, it was off by 19% of the gap on average, and a guess of mid-gap by 28%. That leaves out 82 more, which it hadn't settled or hadn't been run for. Of the 17 in hosts other than Ge it missed 3, and was off by 14%, against that guess's 25%."}, "notes": ["VASP then relaxed the perfect cell and five of the defect's structures in DD-RSH-CAM, on the same lattice. The perfect cell's atoms moved by up to 0.01 Å, which gained 0.04 eV, and the defect's structures were given the same moves beforehand. The valence-band top is the perfect cell's highest level, moved by r²SCAN's step from its k-point to the true top. The gap of 2.35 eV is DD-RSH-CAM's by our DFT code on r²SCAN's structure, plus the 0.01 eV by which relaxing widened it at the cell's k-point. These values leave out spin–orbit coupling, which hardly changes the ground state's gap. DD-RSH-CAM's share of exact exchange falls from 100% at short range to 11% at long range, which is the inverse of the crystal's electronic permittivity, and is half way between at 0.3 Å. Where a band edge is made of d levels whose shell isn't full, DD-RSH-CAM's gap can be far too wide: by 1 to 3 eV in the monoxides from MnO to NiO (Liu et al., 2020, J. Phys.: Condens. Matter 32, 015502). In our tests it is 0.7 eV too wide in TiO₂, whose shell is empty, and in LiCoO₂, whose cobalt has no moment, it is 6.5 eV where HSE06 gives 4.2.", "Where Zr has a partly filled d or f shell, its levels are less sure, since its starting structures and spins come from semilocal functionals, and a hybrid too can misplace such a shell.", "This Zr has no valence electron left to give once the defect's charge is −1, so at +3 the further holes are on the host's atoms. Only the nearest neighbours are listed, so longer bonds may be left out. An element's sites are numbered in the order in which the structure lists them.", "The remaining notes are on the crystal's structure and ground state.", "The gap in r²SCAN is typically 20 to 30% too narrow, by our tests."], "caution": "Some of these results are doubtful; see the notes after them.", "structure": {"cell": {"a": 3.873, "b": 10.26, "c": 10.296}, "sites": [["Ta", "4c", 0, 0.1968, 0.25], ["Ta", "8f", 0, 0.1334, 0.56], ["N", "4c", 0, 0.7631, 0.25], ["N", "8f", 0, 0.047, 0.1188], ["N", "8f", 0, 0.3079, 0.0741]], "relaxed_in": "r²SCAN", "starting_structure": "a measured one from the Crystallography Open Database"}, "values": {"host_band_gap_eV": 2.35, "stable_charges": [3, -1], "transition_levels": [{"charges": "+3/-1", "above_valence_band_eV": 0.89, "below_conduction_band_eV": 1.46}]}, "ground_state": {"method": "r²SCAN", "program": "our DFT code", "energy_above_hull_meV_per_atom": 0, "magnetic_order": "none"}, "notes_on_the_results": {"notes": ["Charges from +3 to −1 were calculated, in a supercell of 80 atoms whose images lie 10.3 Å apart. There, at one mean-value k-point, away from Γ, VASP relaxed 48 defect structures with PBEsol, and then, with r²SCAN, the best at each charge that the defect held. A relaxation stops, often at its first step in the second functional, once it is predicted to gain under 4 meV more in the first or 8 meV in the second, and that gain is counted. One that runs out of steps may have up to 50 meV left. The size correction (after Kumagai and Oba) uses a static permittivity of 33 to 56 by axis. Each of two sites of Ta had its own search through the charges. The numbers here are for the site Ta1, on which the defect costs least in r²SCAN, to within 0.05 eV, at a charge of +3.", "With r²SCAN, VASP also relaxed the states that are stable or nearly so in a larger supercell, of 160 atoms whose images lie 12.9 Å apart, and corrected them likewise. That changed their energies by −0.45 eV at +3, −0.38 eV at +2, −0.32 eV at +1, −0.25 eV at 0 and 0.00 eV at −1. DD-RSH-CAM wasn't run in that cell, and its energies at those charges are given the same changes. A still larger cell might move a level by up to as much again, either way.", "As the Fermi level rises through the gap, the defect's charge goes from +3 to −1. (+3/−1) lies 0.89 eV above the valence-band top and 1.46 eV below the conduction-band bottom. It takes more than one electron at once (negative U), and there the charge +2 lies 0.35 eV higher, +1 lies 0.93 eV higher and 0 lies 0.89 eV higher by a hydrogen-like estimate.", "Counting from the valence-band top, the study from r²SCAN's energies, in HSE06's gap of 2.2 eV, has (+3/−1) at 0.67 eV. That puts (+3/−1) 1.57 eV below HSE06's conduction-band bottom.", "At a charge of −1, it has 6 N at 2.12 to 2.21 Å, where Ta had 6 N at 2.05 to 2.13 Å. At a charge of +3, it has 6 N at 2.10 to 2.16 Å, where Ta had 6 N at 2.05 to 2.13 Å, and 2 N atoms have moved 0.8 Å off their sites, and two N have formed a bond of 1.23 Å.", "The defect's own relaxation in DD-RSH-CAM gained 0.10 eV at +3, 0.08 eV at +2, 0.06 eV at +1, 0.02 eV at 0 and 0.00 eV at −1.", "The levels on the other site are only for information, and are from r²SCAN's energies in the first supercell, counted from HSE06's valence-band top. On Ta2 it costs 0.19 eV more in mid-gap, and has (0/−1) shallow, under 0.01 eV from the valence-band top by a hydrogen-like model.", "The functionals r²SCAN, HSE06 and DD-RSH-CAM agree that this defect can turn positive (a donor level) or negative (an acceptor level), and that it is stable at a charge of +3 and −1. A level counts here however deep it is, and needn't dope the crystal. The one level that can be compared is (+3/−1): r²SCAN, HSE06 and DD-RSH-CAM put it 30%, 35% and 38% of the way up their gaps, and differ by 8% of the gap. These results aren't independent: each hybrid starts from r²SCAN's structures and spins and tries no other charge, and r²SCAN takes HSE06's band edges.", "Across a series of dopants on Ta's site in this crystal, r²SCAN and HSE06 agree on the trend of the levels that both give as values. Among 7 dopants, 10 pairs of those levels have the same charges and lie at least 5% of the gap apart in some functional, and both put 10 of these pairs in the same order. That leaves out any level that one of them doesn't settle, on which they may agree less. On whether a dopant can turn positive, negative, both or neither anywhere in the gap, they agree for 10 of the 10 whose stable charges both give. DD-RSH-CAM has too few of those levels to be compared."]}, "run_times": {"this_property": ["Our DFT code, r²SCAN DFPT permittivity and Born charges with their ground state (16 atoms, 80 k-points, further k-points of its own for the field's response): 34 s on 16 vCPUs (Intel Xeon).", "Our DFT code, RPA@r²SCAN dielectric matrix at one q-point with its ground state (16 atoms, 3 k-points, 853 empty bands, 150 eV screening cutoff): 14 s on 16 vCPUs (AMD EPYC).", "Our DFT code, DD-RSH-CAM single point (16 atoms, 81 k-points): 90 s on 16 vCPUs (Intel Xeon).", "Our DFT code, DD-RSH-CAM's screened stand-in single point with band energies (16 atoms, 81 k-points, bands at 10 k-points): 2.2 min on 16 vCPUs (AMD EPYC).", "Our DFT code, r²SCAN single point (16 atoms, 48 k-points): 7 s on 4 vCPUs (AMD EPYC).", "Our DFT code, HSE06 single point with band energies (16 atoms, 81 k-points, bands at 10 k-points): 2.4 min on 16 vCPUs (AMD EPYC).", "Our DFT code, r²SCAN single point with band energies (16 atoms, 96 k-points, bands at 4 k-points): 10 s on 4 vCPUs (AMD EPYC).", "Our DFT code, r²SCAN DFPT Γ-point phonons, permittivity and Born charges with their ground state (16 atoms, 80 k-points, further k-points of its own for the field's response): 58 s on 16 vCPUs (Intel Xeon).", "pydefect, finite-size charge corrections, 64 runs: 1 to 5 s each on 4 vCPUs (AMD EPYC), summing to 2.5 min.", "Its runs, timed or not, include those on the perfect crystal, and the semilocal search for the defect's structures."]}}